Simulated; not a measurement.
{"subject": "Diffusion of one Cu adatom on bare tetragonal W₂N(001), of the β-Mo₂N type", "series": ["Adatoms on bare tetragonal W₂N(001), of the β-Mo₂N type, in which the adatom changes", "Cu adatoms on bare faces of compounds and semiconductors, in which the substrate changes"], "substrate": "The cell has W₆₄N₃₂ and one adatom, in 12.10 × 12.10 Å at 90°, and is 21.8 Å high. The slab was cut from the bulk crystal, with 4 atomic layers. The lowest 2 are held at the bulk's places. The best arrangements from annealing with the learned potential PET-MAD-S were at most 0.01 eV lower in DFT. Its lattice constants are r²SCAN+rVV10's. This ordered crystal is a model of the cubic phase, whose N atoms are disordered. So a structure in which the slab's atoms have moved far can count some of that gain as binding. The clean slab was relaxed in each semilocal method, also from one random shake, which found nothing lower by over 0.02 eV.", "method": {"rev-vdW-DF2": "Plane-wave PAW in the DFT code, with a cutoff of 510 eV (the middle of a smooth one), 3 × 3 k-points centred on Γ, Gaussian smearing of 0.15 eV extrapolated to zero, and a dipole correction. Sites and saddles were run without spin, unless a test of each found a lower magnetic state. Each site and saddle is converged to 0.03 eV/Å on DFT's own forces, and each saddle's DFT curvature along its path is negative or nearly zero, unless a doubt says otherwise. Forces had an SCF tolerance of 1e-6 eV an atom, which is looser than the default. Each energy had the default, and the program's search for lower electronic states. In a magnetic slab that search keeps the order of the slab's moments.", "r²SCAN+rVV10": "Converged in the same way in the same cell, with a cutoff of 510 eV. rev-vdW-DF2's points didn't give its barriers, so it had a search of its own, from those paths.", "RPBE": "Converged in the same way in the same cell, with a cutoff of 510 eV. Its points began at rev-vdW-DF2's, and it had no search of its own for other sites or paths.", "search": "The learned potential PET-MAD-S v1.6.0 and then PET-OMAD-S v1.0.0, corrected to this case's 37 rev-vdW-DF2 points, proposed the structures. From 9 unlike places it found 1 site and traced 3 paths between sites. Exchange with the surface's atoms isn't covered. Every energy here is DFT's, but which sites a saddle joins, and the stability of each point in other directions, rest on that corrected potential.", "left_out": "The energies have no zero-point or thermal part, and no spin–orbit coupling. The cell is neutral, and the surface has no defects but those named."}, "known_errors": ["Against 87 measured barriers on flat faces, mostly of metals, r²SCAN+rVV10's median error is 26% (0.08 eV), more often too high than too low, which misses our mark of 20%. Between cases that share an adatom or a substrate and differ by over 0.1 eV, it has the right order in 169 of 186 pairs, with a mean error of 47% of the mean difference. The measurements have errors too, and those of different laboratories sometimes differ severalfold. Only 9 of them aren't on metals (Ge(001), Si(001), TiO2(110), graphene), and there the median error is 31% (0.09 eV), or 26% in PBEsol.", "Against 26 measured adsorption energies of metal atoms, nearly all on metals, r²SCAN+rVV10's median error is 26% (0.53 eV; always guessing the measured median gives 15%), and it binds too strongly in 21. That misses our mark of 10%.", "A harder search from other starts, begun on another potential, was made for 19 random cases of this sort (4 slower ones, on the less symmetric faces above all, had not ended, and may do worse). It changed 1 of 18 barriers by over 0.03 eV (+0.12 eV), and 3 more had a value in only one of the searches. Rearranged structures are only met by chance, and it met one over 0.1 eV below the usual search's lowest in 4 of those cases. In one its lowest site was 0.1 eV (3%) lower.", "Thicker or wider slabs of this sort weren't tried with an adatom."], "meanings": "An adsorption energy is from the clean slab and the free atom, and is negative where the atom binds. A barrier for hopping is the highest saddle on the lowest route that was found from the adatom's lowest site to a copy of it, less that site's energy. A structure counts as rearranged, and not as a site, if an atom of the slab has left its place, or if the adatom lies over 2 Å below where it would touch the slab from above (by covalent radii).", "doubts": ["Some of these results are doubtful; see the notes after them."], "energies_eV": {"barrier for hopping, in the easiest direction": {"rev-vdW-DF2": 1.038, "r²SCAN+rVV10": 1.09, "RPBE": 0.861}, "barrier for hopping, in any other direction": {"rev-vdW-DF2": 1.054, "r²SCAN+rVV10": 1.119, "RPBE": 0.874}, "adsorption energy": {"rev-vdW-DF2": -3.522, "r²SCAN+rVV10": -3.898, "RPBE": -2.905}}, "agreement_between_methods": ["The barrier for hopping spans 0.229 eV among these 3 methods, or 23% of their mean size.", "The adsorption energy spans 0.993 eV among these 3 methods, or 29% of their mean size.", "In RPBE the saddle that is given here for another direction is the lower one, so there it gives the easiest direction's barrier.", "They agree on the sign of each energy that more than one of them gives."], "rates_per_second": {"about": "At 25, 100, 250 and 400 °C, for crossing one copy of that saddle from the site that its barrier counts from, by transition-state theory with no tunnelling or recrossing. Every method takes rev-vdW-DF2's prefactors, which treat the adatom alone, on a held slab, as a quantum harmonic oscillator. The prefactors haven't been checked against measurements, and an error of 0.1 eV in a barrier changes a rate 49-fold at 25 °C and 5.6-fold at 400 °C.", "hopping, in the easiest direction": {"prefactor": "1.2e13, 1.2e13, 1.2e13, 1.2e13 (from vibrations of 3.4, 4.0 and 4.1 THz at the site, and 0.9 and 5.3 THz across the saddle)", "rev-vdW-DF2": "3.3e-5, 1.1e-1, 1.2e3, 1.9e5", "r²SCAN+rVV10": "4.4e-6, 2.2e-2, 3.6e2, 7.9e4", "RPBE": "3.3e-2, 2.7e1, 5.9e4, 4.1e6", "fastest_over_slowest": "7.4e3, 1.2e3, 1.6e2, 52"}, "hopping, in any other direction": {"prefactor": "9.7e12, 9.7e12, 9.6e12, 9.6e12 (from vibrations of 3.4, 4.0 and 4.1 THz at the site, and 1.1 and 5.5 THz across the saddle)", "rev-vdW-DF2": "1.5e-5, 5.6e-2, 6.7e2, 1.2e5", "r²SCAN+rVV10": "1.2e-6, 7.4e-3, 1.6e2, 4.0e4", "RPBE": "1.6e-2, 1.5e1, 3.7e4, 2.7e6", "fastest_over_slowest": "1.4e4, 2.0e3, 2.3e2, 68"}}, "routes_in_rev-vdW-DF2": {"barrier for hopping, in the easiest direction": "On the corrected potential the route has 1 move, of 4.3 Å, and advances by (-3.0, -3.0) Å.", "barrier for hopping, in any other direction": "On the corrected potential the route has 1 move, of 4.3 Å, and advances by (-3.0, 3.0) Å."}, "sites_and_saddles_in_rev-vdW-DF2": {"lowest site": {"nearest_neighbours_A": "2 W at 2.63, 2 W at 2.67", "height_over_the_clean_slab's_outermost_atom_A": 1.31, "most_displaced_atom_of_the_slab": "N, by 0.06 Å", "adatom's_Bader_charge_e": -0.3, "adatom's_Hirshfeld_moment_muB": 0.0, "change_in_the_work_function_eV": 0.12, "atoms_around_the_adatom_A": "Cu 0.00 0.00 0.00; W -1.51 1.51 -1.54; W 1.51 -1.51 -1.54; W -1.50 -1.50 -1.63; W 1.50 1.50 -1.63; W 0.00 0.00 -3.32; N -3.06 0.00 -1.35; N 3.06 0.00 -1.35; N 0.00 3.06 -1.35; N 0.01 -3.06 -1.35; N -1.51 1.51 -3.59; N 1.51 -1.51 -3.59"}, "saddle of the hop in the easiest direction": {"energy_over_the_lowest_site_eV": 1.038, "nearest_neighbours_A": "1 W at 2.43", "height_over_the_clean_slab's_outermost_atom_A": 2.07, "most_displaced_atom_of_the_slab": "N, by 0.14 Å", "adatom's_Bader_charge_e": -0.18, "adatom's_Hirshfeld_moment_muB": 0.0, "change_in_the_work_function_eV": -0.03, "adatom's_rough_share_of_the_motion_along_the_path": 0.99, "atoms_around_the_adatom_A": "Cu 0.00 0.00 0.00; W 0.26 -0.27 -2.40; N -1.27 1.27 -2.20; N 1.80 -1.81 -2.12; W 0.30 2.75 -2.32; W -2.76 -0.30 -2.32; W 3.31 -0.28 -2.33; W 0.28 -3.31 -2.33"}, "saddle of the hop in another direction": {"energy_over_the_lowest_site_eV": 1.054, "nearest_neighbours_A": "1 W at 2.42", "height_over_the_clean_slab's_outermost_atom_A": 2.22, "most_displaced_atom_of_the_slab": "N, by 0.09 Å", "adatom's_Bader_charge_e": -0.22, "adatom's_Hirshfeld_moment_muB": 0.0, "change_in_the_work_function_eV": -0.02, "adatom's_rough_share_of_the_motion_along_the_path": 0.99, "atoms_around_the_adatom_A": "Cu 0.00 0.00 0.00; W -0.01 -0.01 -2.42; N 1.53 1.53 -2.30; N -1.54 -1.54 -2.30; W 0.00 3.01 -2.57; W 3.01 0.00 -2.57; W -3.03 -0.02 -2.57; W -0.02 -3.03 -2.57"}}, "in_the_other_searches": {"r²SCAN+rVV10": {"lowest site": {"nearest_neighbours_A": "2 W at 2.59, 2 W at 2.62", "size_of_the_adatom's_moment_muB": 0.04}, "saddle of the easiest hop": {"nearest_neighbours_A": "1 N at 2.12, 1 W at 2.49, 2 W at 2.98", "size_of_the_adatom's_moment_muB": 0.01}}}, "clean_surface": {"work_function_eV": {"rev-vdW-DF2": 4.22, "r²SCAN+rVV10": 3.87, "RPBE": 3.7}, "top_layer's_d_band_centre_from_the_Fermi_level_eV": {"rev-vdW-DF2": {"W": -0.22}}, "largest_Hirshfeld_moment_of_an_atom_muB": {"rev-vdW-DF2": 0.0, "r²SCAN+rVV10": 0.42, "RPBE": 0.0}}, "free_atom": {"moment_muB": {"rev-vdW-DF2": 1.0, "r²SCAN+rVV10": 1.0, "RPBE": 1.0}}, "notes_on_the_results": {"doubts": ["For the lowest site, the program warned in r²SCAN+rVV10 that it couldn't confirm the electronic state as the lowest.", "The clean slab is magnetic in r²SCAN+rVV10 (up to 0.42 μB on an atom), but not in rev-vdW-DF2 and RPBE. That magnetism may be an error of the functional, which its values then carry."]}, "run_times": ["r²SCAN+rVV10 relaxation of a clean slab (96 atoms): 4,241 s on 16 vCPUs (AMD EPYC).", "rev-vdW-DF2 relaxation of a clean slab, 2 runs (96 atoms): 83 to 609 s each on 16 vCPUs (AMD EPYC).", "search for sites and paths on the learned potential PET-MAD-S v1.6.0 (97 atoms): 184 s on 8 vCPUs (AMD EPYC).", "rev-vdW-DF2 single points that steer the search in the DFT code, 6 runs (97 atoms): 76 to 357 s each on 16 vCPUs (AMD EPYC, Intel Xeon).", "search for sites and paths on the learned potential PET-OMAD-S v1.0.0, corrected to the DFT points so far, 10 runs (97 atoms): 97 to 654 s each on 8 vCPUs (AMD EPYC, Intel Xeon).", "rev-vdW-DF2 points that settle a minimum, and its search for lower states, in the DFT code (97 atoms): 556 s on 16 vCPUs (AMD EPYC).", "rev-vdW-DF2 points that settle a saddle, and its search for lower states, in the DFT code, 5 runs (97 atoms): 564 to 1,317 s each on 16 vCPUs (AMD EPYC, Intel Xeon).", "rev-vdW-DF2 single point of a clean slab, with the search for lower states, in the DFT code (96 atoms): 494 s on 16 vCPUs (AMD EPYC).", "rev-vdW-DF2 states of a free atom in the DFT code (1 atoms): 20 s on 8 vCPUs (AMD EPYC).", "rev-vdW-DF2 single points for the adatom's vibrations in the DFT code, 3 runs (97 atoms): 307 to 891 s each on 16 vCPUs (AMD EPYC, Intel Xeon).", "r²SCAN+rVV10 single point of a clean slab, with the search for lower states, in the DFT code (96 atoms): 2,862 s on 16 vCPUs (AMD EPYC).", "r²SCAN+rVV10 states of a free atom in the DFT code (1 atoms): 30 s on 8 vCPUs (AMD EPYC).", "r²SCAN+rVV10 points that settle a minimum, and its search for lower states, in the DFT code (97 atoms): 1,597 s on 32 vCPUs (AMD EPYC).", "r²SCAN+rVV10 points that settle a saddle, and its search for lower states, in the DFT code, 4 runs (97 atoms): 598 to 4,648 s each on 32 vCPUs (AMD EPYC, Intel Xeon).", "r²SCAN+rVV10 single points that steer the search in the DFT code, 4 runs (97 atoms): 498 to 2,079 s each on 16 vCPUs (AMD EPYC, Intel Xeon).", "convergence of a site or saddle in the DFT code, with no result as it ran out of memory, 2 runs: 980 to 2,142 s each on 16 vCPUs (AMD EPYC, Intel Xeon).", "r²SCAN+rVV10 points that settle a saddle, and its search for lower states, in the DFT code (97 atoms): 2,465 s on 16 vCPUs (Intel Xeon 6975P-C).", "RPBE relaxation of a clean slab, 2 runs (96 atoms): 103 to 472 s each on 16 vCPUs (AMD EPYC).", "RPBE single point of a clean slab, with the search for lower states, in the DFT code (96 atoms): 574 s on 16 vCPUs (AMD EPYC).", "RPBE states of a free atom in the DFT code (1 atoms): 12 s on 8 vCPUs (AMD EPYC).", "RPBE points that settle a minimum, and its search for lower states, in the DFT code (97 atoms): 832 s on 16 vCPUs (Intel Xeon).", "RPBE points that settle a saddle, and its search for lower states, in the DFT code, 2 runs (97 atoms): 554 to 2,286 s each on 16 vCPUs (AMD EPYC, Intel Xeon)."]}